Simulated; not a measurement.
{"fragment": "Co(cyclo[CCHCHCHCH])(CO)2", "formula": "CoC7H4O2", "face": "CoAl(110)", "about": "Part of a network of reactions for the thermal atomic layer deposition of CoAl on itself. The slab was cut from the crystal at rev-vdW-DF2's lattice (a = 2.839 Å), and is 6.2 Å thick, with its lowest 50% of atoms held and Al and Co outermost. It's the face that NiAl and RhAl have lowest in rev-vdW-DF2, and its surface energy is 5% above that of CoAl's own lowest, (210), at the middle of the film's range of chemical potentials. In rev-vdW-DF2's tests of this slab with Cl, CO and an adatom, a finer k-mesh than the energies' moved an energy of adsorption by up to 0.02 eV (0.8%), a wider cell (where the site was the same) by 0.006 eV (0.3%), and more held layers by 0.04 eV (1.9%), where the percentages are of those energies' mean size. The clean slab has no moment in rev-vdW-DF2, but r²SCAN+rVV10 has a magnetic state that is 41 meV an atom lower, which isn't used.", "method": "Plane-wave PAW DFT. rev-vdW-DF2 made the structures and vibrations, from starts that learned potentials proposed, and r²SCAN+rVV10, optB88-vdW and RPBE are single points on those structures. optB88-vdW is close kin to rev-vdW-DF2, so their agreement shows little, and RPBE has no dispersion, so it binds large fragments too weakly. A star marks what is adsorbed. Each fragment is alone in its cell on a clean face, where a film that grows is crowded and rough. Energies are electronic, with no zero-point energy unless they say so. The slab is Al56Co56, with its lowest 56 atoms held, in a cell of 1.60 nm² by 25 Å, with a dipole correction. Its k-mesh is 2×2 shifted for structures and 2×2 shifted for energies, which are extrapolated from a Gaussian smearing of 0.2 eV. Each energy had a search for lower electronic states. rev-vdW-DF2's also tested for a magnet, and the other methods have spin only where it found one. Free molecules and solids were relaxed in rev-vdW-DF2 too, in cells and meshes of their own, and each method has one cutoff for them and the slab. Atoms count as bonded within 1.22 times the sum of their covalent radii plus 0.1 Å, and hollows of different stacking aren't told apart. Wavenumbers are with the slab held still, so by the reduced mass the stretch of a bond to one of its atoms is too low, by up to about half where that atom is much the lighter.", "search": "The learned potential PET-MAD relaxed 112 starts, which were made by docking it at random sites. It then tried 96 changes to the lowest. Another learned potential relaxed 144 more starts. DFT relaxed 3 of the proposed structures.", "known_errors": ["Against 9 binding energies of H, O and small molecules on Ru, Rh and Ir, derived from measurements, the mean absolute error was 0.33 eV (29% of the mean size) in rev-vdW-DF2, 0.49 (43%) in r²SCAN+rVV10, 0.33 (29%) in optB88-vdW and 0.29 (25%) in RPBE. In rev-vdW-DF2, all of them were too strong. RPBE's error is mostly that of NH₃ and two alkanes, which it binds too weakly or not at all. In rev-vdW-DF2, 7 differences between them of over 0.2 eV (0.61 on average) were 25% off, and 100% had the right sign. So rev-vdW-DF2 missed our pass mark (0.2 eV and 25%, with differences under 50% off and 85% right in sign). Trends between faces are barely tested. No measured case had a halogen, a precursor or a large ligand, or was on Mo or a compound.", "In all 26 whole reactions that were checked against tabulated enthalpies (of metal halides, carbonyls and RuO₄), all four methods put the way from the gaseous precursor to the film too far uphill, by a mean 1.6 to 1.9 eV a molecule (47% to 57% of the mean size). Their spread doesn't show this error, and how it's shared among the steps is unknown.", "A random 75 early fragments were searched again, about three times as hard and from another seed. In rev-vdW-DF2 that found a state over 0.1 eV lower (3% of a mean formation energy) in 6 of them, by at most 0.8 eV. The larger ones among them had had about 50 to 65 starts on PET-MAD, where later ones have 112."], "first_starts_that_became_something_else_on_PET-MAD": {"Co(cyclo[C(CO)CHCHCHCH])(CO)*": 17, "Co(cyclo[CCHCHCHCH])(CO)* + CO*": 4, "Co(cyclo[CCCHCHCH])(CO)2* + H*": 3, "Co(cyclo[CCHCH(CO)CHCH])(CO)*": 1, "others": 3}, "formation_energy_eV": {"reaction": "Co(solid) + 7 CH4(g) + 2 H2O(g) → Co(cyclo[CCHCHCHCH])(CO)2* + 14 H2(g)", "rev-vdW-DF2": 7.17, "r²SCAN+rVV10": 8.24, "optB88-vdW": 7.18, "RPBE": 9.72, "range": "2.55 eV, 32% of their mean size (1.07 eV without RPBE)", "signs": "agree"}, "in_rev-vdW-DF2": {"bonded": "Co to 1 Al and 2 Co; C to 1 Al and 1 Co (×2); H to 1 Co; C to 1 Co (×2)", "bonds_to_the_slab_Å": {"Co1–Al(s)": [2.28], "Co1–Co(s)": [2.5, 2.54], "C2–Co(s)": [1.95], "C2–Al(s)": [2.35], "C3–Co(s)": [2.16], "C3–Al(s)": [2.44], "H4–Co(s)": [1.66], "C11–Co(s)": [1.86], "C13–Co(s)": [1.85]}, "own_bonds_Å": {"Co1–C2": 2.29, "Co1–C3": 2.28, "C2–C3": 1.45, "C3–H4": 1.19, "Co1–C5": 2.09, "C3–C5": 1.46, "Co1–C7": 2.06, "C5–C7": 1.42, "Co1–C9": 2.07, "C2–C9": 1.46, "C7–C9": 1.43, "Co1–C11": 1.91, "C11–O12": 1.19, "Co1–C13": 1.96, "C13–O14": 1.19}, "bader_charge_e": -1.45, "bader_charges_e": {"Co1": 0.2, "C2": -0.38, "C3": -0.32, "C5": -0.11, "C7": -0.09, "C9": -0.12, "C11": 0.67, "O12": -1.11, "C13": 0.68, "O14": -1.11}, "work_function_eV": {"clean": 5.01, "with_it": 4.86}, "d_band_centre_of_the_bonded_atoms_when_clean_eV": -0.72, "largest_move_of_a_slab_atom_Å": 0.29, "wavenumbers_cm-1": "63 81 90 116 127 192 214 221 240 250 284 321 338 388 405 418 440 454 482 565 570 720 778 794 818 869 890 979 1023 1066 1073 1171 1255 1335 1343 1432 1753 1780 2000 3098 3114 3147", "poses_and_their_eV_above_it_on_the_structures_mesh": [["Co to 1 Al and 2 Co; C to 1 Al and 1 Co (×2); H to 1 Co; C to 1 Co (×2)", 0.0], ["Co to 2 Al and 2 Co; C to 1 Co (×3); C to 1 Al; C to 1 Al and 1 Co", 0.31]], "structure_Å": "Co1 0.00 0.00 1.77; C2 0.64 -2.19 1.58; C3 1.82 -1.36 1.75; H4 2.93 -1.75 1.55; C5 1.65 -0.54 2.94; H6 2.39 0.17 3.33; C7 0.44 -0.91 3.57; H8 0.06 -0.53 4.52; C9 -0.23 -1.83 2.70; H10 -1.21 -2.27 2.89; C11 -1.88 0.35 1.82; O12 -2.61 0.54 2.74; C13 0.46 1.91 1.85; O14 0.59 2.61 2.80; Al(s) 0.61 -0.77 -0.29; Co(s) -1.74 0.13 -0.02; Co(s) 0.55 1.74 0.01; Co(s) 0.60 -3.21 -0.09; Co(s) 2.91 -1.56 -0.10"}, "run_times": ["a search for a fragment's poses with the learned potential PET-MAD (126 atoms): 1,805 s on 16 vCPUs (AMD EPYC).", "relaxations with a learned potential, and not DFT (126 atoms): 47 s on one shared H100.", "rev-vdW-DF2 relaxation of a slab, 4 runs (112 to 126 atoms): 90 to 484 s each on 16 vCPUs (AMD EPYC).", "rev-vdW-DF2 single point on a slab, with a search for lower electronic states, 3 runs (112 to 126 atoms): 39 to 1,571 s each on 16 vCPUs (AMD EPYC).", "r²SCAN+rVV10 single point on a slab, with a search for lower electronic states, 2 runs (112 to 126 atoms): 215 to 229 s each on 16 vCPUs (AMD EPYC).", "optB88-vdW single point on a slab, with a search for lower electronic states, 2 runs (112 to 126 atoms): 59 to 87 s each on 16 vCPUs (AMD EPYC).", "RPBE single point on a slab, with a search for lower electronic states, 2 runs (112 to 126 atoms): 37 to 54 s each on 16 vCPUs (AMD EPYC).", "rev-vdW-DF2 force constants of an adsorbate by finite differences in the DFT code, 3 runs (126 atoms): 523 to 1,549 s each on 16 vCPUs (AMD EPYC, Intel Xeon)."]}